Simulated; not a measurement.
{"material": "amorphous Si₅₈N₃₀H₁₂ at 2.165 g/cm³", "nominal_atomic_percent": {"H": 12.0, "N": 30.0, "Si": 58.0}, "how_its_cells_were_made": "Learned potentials (NEPs) cooled 6 melts of about 110 atoms (starting temperature 3400 to 3900 K) at 7.4 to 140 K/ps, at the stated density. Of several coolings of each, the amorphous one of lowest energy was annealed by the learned potential PET-MAD. The amorphous ones were 6 from NEP89. VASP, in r²SCAN+rVV10 without spin, then relaxed each glass's atoms at 0 K. Springs hindered gas molecules from forming while it was hot. The density is an input. So fast a quench leaves far more dangling bonds than a real film has, and the composition may really crystallise or unmix.", "cells": 6, "density": {"method": "It's an input.", "g_per_cm3": 2.17}, "pressure": {"method": "The static pressure at that density, in r²SCAN+rVV10 by our DFT code.", "known_error": "It was within 1.5 GPa of VASP's in 19 films. It depends on the quench, and isn't a prediction of a deposited film's stress.", "gpa": -3.7}, "thermal_conductivity": {"method": "Calculated by the harmonic theory of Allen and Feldman, in r²SCAN+rVV10 without spin, by our plane-wave PAW DFT code. That relaxed each cell's atoms again at its volume, to 0.003 eV/Å, and found its force constants by perturbation theory, at 500 eV and the k-point (¼, ¼, ¼). They were interpolated to 4×4×4 wavevectors. The long-ranged forces of the Born charges are left out in every cell, and the levels there are smeared by 0.05 eV. A mode's diffusivity sums its couplings to the others by the heat flux, and we gave that sum's delta function a Gaussian's standard deviation of 1.3 meV, which is four spacings of the lower half of the modes. The modes have Bose–Einstein statistics, and the structure is frozen at every temperature. Anharmonicity, the long free paths of sound waves, any electrons' heat and a film's interfaces are left out.", "known_error": "It failed its check, and can read far too low. For 17 films of silicon nitride, silicon and carbon at room temperature, it gave a median 0.7 of the measured value, and 0.4 to 1.0 for eight in ten. It told them apart no better than one constant does. Hydrogenated silicon came out at a third of the measured value, and a bulk diamond-like carbon at under a tenth. Three carbon films read 0.8 to 1.5 at room temperature, and 0.4 to 0.9 at 100 K.", "numerical_tests": "In tests on ten networks' cells, more k-points moved the value at 300 K by 1% or less, and the Born charges' forces by up to 3%. Twice the atoms raised silicon's by 11%. VASP's force constants, with our own sum, agreed within about 1% in one cell.", "cautions": ["Some of these results are doubtful; see the notes after them."], "at_300_k_w_per_m_k": 0.718, "its_standard_error_over_the_cells": 0.02, "by_cell_at_300_k_w_per_m_k": {"1": 0.71, "2": 0.684, "3": 0.749, "4": 0.729, "5": 0.649, "6": 0.789}, "thermal_diffusivity_at_300_k_mm2_per_s": 0.434, "by_temperature_w_per_m_k": {"100 K": 0.37, "150 K": 0.519, "200 K": 0.614, "250 K": 0.676, "300 K": 0.718, "400 K": 0.769, "500 K": 0.798, "600 K": 0.814}, "notes_on_the_results": {"cautions": ["In cells 1, 3, 4, 5 and 6, halving or doubling the Gaussian changes the value at 100 K by 10 to 13%.", "Cell 2: It had an imaginary mode of 76.6 cm⁻¹ at Γ, and was pushed along that and relaxed again.", "Cell 3: Its response to a field was very uneven, or off by over 10% by the program's estimate, so it was run again without the field.", "Cell 4: Its response to a field was very uneven, or off by over 10% by the program's estimate, so it was run again without the field."]}}, "minimum_thermal_conductivity": {"method": "Cahill and Pohl's formula, for comparison, with the speeds of sound from Voigt's averages of VASP's r²SCAN+rVV10 elastic constants. For those a learned potential proposed how the ions follow a strain.", "known_error": "For 17 films, the value at 300 K was a median 0.75 of the measured one, and 0.55 to 1.5 for eight in ten. It told them apart no better than one constant does.", "longitudinal_and_transverse_speeds_km_per_s": [7.5, 4.51], "at_300_k_w_per_m_k": 1.2, "at_high_temperature_w_per_m_k": 1.5}, "thermodynamics": {"method": "Our harmonic sums over the same r²SCAN+rVV10 modes of our DFT code, at constant volume.", "known_error": "They weren't checked against measurements. They leave out anharmonicity, expansion, the glass transition and the configurational entropy.", "heat_capacity_j_per_g_k": {"100 K": 0.252, "150 K": 0.421, "200 K": 0.562, "250 K": 0.675, "300 K": 0.765, "400 K": 0.891, "500 K": 0.972, "600 K": 1.03}, "vibrational_entropy_at_300_k_j_per_k_and_mole_of_atoms": 14.1, "zero_point_energy_mev_per_atom": 103.0}, "vibrations": {"method": "Our sums over the same harmonic r²SCAN+rVV10 modes and Allen–Feldman diffusivities of our DFT code, with the cells pooled. A participation ratio is 1 where all atoms share a mode's energy equally.", "known_error": "They weren't checked against measurements. In four cells of various glasses, VASP's wavenumbers agreed within about 5 cm⁻¹ (root mean square). So small a cell describes the lowest band poorly, and overstates a localised mode's participation ratio.", "columns": ["per cent of the modes", "their mean diffusivity in mm²/s", "per cent of the conductivity at 300 K", "their mean participation ratio at Γ"], "by_wavenumber_per_cm": {"0 to 200": [16.5, 0.793, 46.3, 0.35], "200 to 400": [28.7, 0.46, 40.8, 0.43], "400 to 600": [21.1, 0.199, 10.3, 0.29], "600 to 800": [12.4, 0.072, 1.4, 0.14], "800 to 1000": [14.7, 0.086, 1.2, 0.15], "1000 to 1200": [2.3, 0.035, 0.1, 0.05], "1200 to 1400": [0.3, 0.002, 0.0, 0.02], "1600 to 1800": [0.1, 0.0, 0.0, 0.01], "2000 to 2200": [1.9, 0.001, 0.0, 0.01], "2200 to 2400": [1.2, 0.001, 0.0, 0.01], "3200 to 3400": [0.2, 0.001, 0.0, 0.01], "3400 to 3600": [0.6, 0.0, 0.0, 0.01]}}, "run_times": ["r²SCAN+rVV10 relaxation, perturbation theory and Allen–Feldman sums in our DFT code, 6 runs (109 to 110 atoms): 708 to 1,559 s each on 16 vCPUs (AMD EPYC).", "r²SCAN+rVV10 relaxation, perturbation theory with a field and Allen–Feldman sums in our DFT code, 2 runs (109 to 110 atoms): 582 to 904 s each on 16 vCPUs (AMD EPYC)."]}